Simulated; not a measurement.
{"formula": "Cd2OSe", "space_group": "I-42d", "property": "point defect", "of": {"defect": "interstitial O"}, "method": {"name": "r²SCAN supercell at one k-point, searched from several starting structures in PBEsol, relaxed in VASP, given its energies by single points in our DFT code, corrected for its size, and set against HSE06's band edges", "program": "VASP 6.6.1 for the supercells' structures, with our DFT code for their energies, our DFT code for the band edges and the permittivity, and pydefect 0.10.1 for the correction", "known_error": "This sort of defect wasn't checked systematically, but donors' levels deeper than 0.1 eV were 0.4 eV from measured ones on average, and anion vacancies' 0.6 eV; formation energies were 0.5 eV off for Schottky and Frenkel pairs, nearly all in halides, and a like calculation of neutral oxygen vacancies was 0.8 eV off. All those tests but the oxygen vacancies' had VASP's energies for the supercells, and not our DFT code's. The cells weren't relaxed again in our DFT code, which would usually change the energies only slightly. A capture's relaxation and emission peak are more sensitive to that."}, "notes": ["Charges from +2 to −2 were calculated, in a supercell of 48 atoms whose images lie 10.4 Å apart. There, at one mean-value k-point, away from Γ, VASP relaxed 17 defect structures with PBEsol, and then, with r²SCAN, the best at each charge that the defect held. A relaxation stops, often at its first step in the second functional, once it is predicted to gain under 4 meV more in the first or 8 meV in the second, and that gain is counted. One that runs out of steps may have up to 50 meV left. The size correction (after Kumagai and Oba) uses a static permittivity of 12.2 to 12.7 by axis, from our DFT code's perturbation theory with r²SCAN. That functional gives this crystal a direct gap of only 0.29 eV, so the permittivity is a rough one, from a coarse k-mesh that avoids the points of high symmetry.", "The remaining notes are on the crystal's structure and ground state.", "The gap of an oxide of Zn, Cd, In or tetravalent Sn in r²SCAN is often half the real one."], "caution": "Some of these results are doubtful; see the notes after them.", "structure": {"cell": {"a": 5.609, "c": 10.962}, "sites": [["Cd", "8d", 0.1815, 0.25, 0.125], ["O", "4a", 0, 0, 0], ["Se", "4b", 0, 0, 0.5]], "relaxed_in": "r²SCAN", "starting_structure": "a calculated one from the Alexandria database"}, "values": {"host_band_gap_eV": 0.84, "stable_charges": [2, 1, 0], "transition_levels": [{"charges": "+2/+1", "above_valence_band_eV": 0.1, "below_conduction_band_eV": 0.73}, {"charges": "+1/0", "above_valence_band_eV": 0.31, "below_conduction_band_eV": 0.53}], "formation_energy_with_fermi_level_at_valence_band_top_eV": {"+2": 0.88, "+1": 0.98, "0": 1.29}, "formation_energy_with_fermi_level_in_mid_gap_eV": 1.29, "growth_for_these_energies": {"favours_the_defect": "most", "chemical_potentials_from_elements_at_0_K_eV": {"O": -1.36}, "in_equilibrium_with": ["the phases into which the crystal would decompose, in its place", "solid CdSe from the Materials Project", "solid CdSeO₃ from the Materials Project"]}, "opposite_growth": {"chemical_potentials_from_elements_at_0_K_eV": {"O": -2.51}, "in_equilibrium_with": ["the phases into which the crystal would decompose, in its place", "elemental Cd", "solid CdO from the Materials Project"], "adds_to_formation_energy_eV": 1.16}, "unpaired_electrons": {"+2": 0, "+1": 1, "0": 0}, "capture_of_a_carrier": {"charge_before": 1, "captures": "electron", "zero_phonon_line_eV": 0.53, "relaxation_energy_eV": 0.47, "mean_phonon_energy_meV": 45, "huang_rhys_factor": null, "classical_barrier_to_nonradiative_capture_eV": 0.0, "emission_peak_if_radiative_eV": null, "emission_width_at_300_K_eV": null}}, "ground_state": {"method": "r²SCAN", "program": "our DFT code", "energy_above_hull_meV_per_atom": 84, "magnetic_order": "none"}, "notes_on_the_results": {"notes": ["Aligned by the mean electrostatic potential, HSE06's valence-band top lies 0.36 eV below r²SCAN's, and its conduction-band bottom 0.19 eV above r²SCAN's, whose gap is 0.28 eV with the supercell's settings. Unless it is said below, a deep level stays put while those edges move, so its depth changes by that edge's shift.", "The formation energies and levels are from single points in our DFT code with r²SCAN, at the same k-point, on the structures that VASP relaxed: the perfect cell's and the defect's at charges of +2, +1, 0, −1 and −2. The elements' energies are our DFT code's too, as the chemical potentials are. The structures, the spins, the orbitals that decide which states count and the relaxation that follows a capture are VASP's. So are r²SCAN's own gap and band edges above.", "At a charge of 0, it has 1 Se at 1.82 Å and 1 Cd at 2.18 Å. At a charge of +1, with one unpaired electron and 76% of the atoms' spin on one O and one Se, it has 1 Se at 1.74 Å. At a charge of +2, it has 2 Se at 1.85 to 2.09 Å, and 2 Se atoms have moved 0.9 to 1.2 Å off their sites.", "These energies put the crystal 84 meV per atom above its competing phases of other formulas, so it is taken as level with them, which narrows the chemical potentials' range or fixes them. From its element at 0 K, whatever else that would form, it costs 1.36 eV less.", "At a charge of +1 the defect can capture an electron from the conduction-band bottom, which frees 0.53 eV. The atoms then move, by 4.2 amu^½ Å in mass-weighted distance, and give 0.47 eV to phonons, so the emission peaks at 0.05 eV. Of that relaxation, 0.13 eV is the correction for the cell's size, mostly for the ions' polarisation beyond it. The motion and its forces are only those within the cell. By the forces that set off that motion, the phonons' mean energy is 45 meV, and so the Huang–Rhys factor is 11. That makes the band 0.34 eV wide at half its height in the cold, and 0.41 eV at 300 K. The two states' parabolas cross 0.00 eV up, which is the classical barrier to capture without light. Any error in HSE06's gap passes into these energies. Stiff modes rule the phonons' mean energy, and far softer ones the atoms' motion, so that Huang–Rhys factor can't be trusted. By these energies so much of what the capture frees goes to phonons that it would hardly give light, so its peak and width are only for information. In our tests in GaN, this method's emission peaks were 0.15 to 0.9 eV too low.", "That near the valence-band top, and at so high a charge, (+2/+1) may not lie in the gap at all, given the error of the correction for the cell's size.", "With the Fermi level at the valence-band top, the formation energy is 3.48 eV at a charge of −1 and 4.89 eV at −2. By these runs those charges are never stable, and in a larger cell the defect may not keep them.", "O₂ is taken as no richer than at 1000 K and 1 bar, and all else is at 0 K. No growth is in equilibrium with so unstable a crystal. Its own atoms' chemical potentials are on average 0.08 eV higher than those that are used, and one element's may be many times that, which would shift the formation energies, but not the levels.", "The level (+2/+1) lies inside r²SCAN's own valence band, and would leave the gap if it moved with that edge to HSE06's. The level (+1/0) lies inside r²SCAN's own valence band, and would leave the gap if it moved with that edge to HSE06's. The charge +1 is stable by only 0.10 eV, which is within this method's error, so it may not be stable at all. Each charge's spin was chosen at a k-point that splits degenerate levels, and in PBEsol unless another came close there, so a higher one may be the true one. Only its likeliest places were calculated, so a lower one may have been missed. Only the nearest neighbours are listed, so longer bonds may be left out."]}, "run_times": {"this_property": ["Our DFT code, r²SCAN single point, 7 runs: from 8 s (8 atoms, 75 k-points) to 67 s (49 atoms, 1 k-point, spin-polarised, charged cell) on 4 vCPUs (Intel Xeon), summing to 4.5 min.", "Our DFT code, HSE06 single point (8 atoms, 5×5×5 k-mesh): 34 s on 16 vCPUs (AMD EPYC).", "Our DFT code, HSE06 single point with band energies (8 atoms, 5×5×5 k-mesh, bands at 3 k-points): 47 s on 16 vCPUs (AMD EPYC).", "Our DFT code, r²SCAN single point with band energies (8 atoms, 5×5×5 k-mesh, bands at 4 k-points): 7 s on 4 vCPUs (AMD EPYC).", "Our DFT code, r²SCAN DFPT permittivity and Born charges with their ground state (8 atoms, 75 k-points): 7.1 min on 4 vCPUs (Intel Xeon 6975P-C).", "Our DFT code, r²SCAN DFPT Γ-point phonons with their ground state (8 atoms, 75 k-points): 57 min on 4 vCPUs (Intel Xeon Platinum 8375C).", "pydefect, finite-size charge corrections, 17 runs: 2 to 3 s each on 4 vCPUs, summing to 37 s.", "Its runs, timed or not, include those on the perfect crystal, and any on an element, but not those behind its hull of competing phases."]}}